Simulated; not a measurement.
{"property": "core-level binding energies and their shifts (XPS)", "surface": "hydroxylated wurtzite ZnO(10-10), with 3.0 terminal OH, 3.0 bridging OH and 3.0 H₂O per nm²", "species": "AcOH (acetic acid), after a reaction on the surface. It is split into C2H3O2 (bonded to the surface's Zn) and H (bonded to the surface's O). Within the adsorbate 1 O–H bond opened.", "structure_from": "r²SCAN+rVV10 in our DFT code relaxed it, after a search with a learned potential. That search was for the whole adsorbate and met this product on the way, so other products may lie lower, and the barrier to it wasn't calculated. In that functional it lies at -1.19 eV from the clean slab and the free adsorbate.", "series": ["Core levels of the products of the adsorption of AcOH on wurtzite ZnO(10-10), changing how the surface is ended"], "slab": "The slab was cut from the bulk crystal, with 4 bilayers, of which the lowest 2 are held. Water was partly split on it, at places that were sought with the learned potential PET-MAD and ranked in r²SCAN+rVV10. Its back has the same ending, which is held too. Here its cell has 36 H, 82 O, 64 Zn and 2 C in all, on 1.34 nm², which makes 0.75 of the added species per nm².", "definition": "A binding energy is the energy that takes one electron out of that atom's core shell, with the other electrons relaxed and the nuclei held, as in the main line of an X-ray photoelectron spectrum (XPS). It counts from the clean face's vacuum level, with the substrate's own lines held where they are on the clean face, as spectra are aligned in practice. A measured spectrum counts from the sample's Fermi level, and so lies several eV lower, so it's the distances between the lines here, the substrate's included, that compare with one. A shift is this line less the other, so that a positive one is a higher binding energy. Its initial-state part is the change in the depth of the shell's Kohn–Sham level without a hole, and its final-state part is the rest, which is negative where the hole is better screened. Satellites, multiplets and vibrations are left out.", "method": "Plane-wave PAW DFT in VASP 6.6.1, in r²SCAN, HSE06 and PBEsol, all on that one structure, with a cutoff of 450 eV, real-space projectors, Gaussian smearing of 0.05 eV, the Γ point, and the Coulomb kernel cut off across the vacuum. The PAW files are H, O, Zn and C. Each energy is the difference of two self-consistent total energies, with and without the hole (ΔSCF). The hole is spherical and has no spin, and the rest of the core is frozen. The runs have no spin. The electron leaves the slab. Our own classical correction turns the thin slab, with a hole in every cell, into a thick solid with one hole. It treats the hole as a charge in a layered dielectric (after Komsa and Pasquarello, Phys. Rev. Lett. 110, 095505, 2013), whose permittivity is the slab's own answer to a field in r²SCAN. With a hole the bands' fillings are held, with few or no empty bands, so VASP's warnings of too few bands and of their order are expected. The energy is minimised until a step gains under 3 meV, or for at most 16 steps (twice, if those still gain over 30), in PBEsol from the ground state's orbitals, and then in each other functional from the last one's. That aims at the state which grows out of the ground state, though where the hole pulls an empty level down, electrons can drift into it. Charges are Bader's, from critic2, and count the hole's own. They're only a rough guide to a shift, since a hole makes its atom's basin swell, and the border between two atoms of one element moves easily. So a species' gain of Bader electrons overstates what the hole draws from the slab, most of all where its atom is bonded to the surface. A bond here is a distance within about 0.4 Å of the sum of two covalent radii.", "scale": "The calculation gives only differences, so each functional is made to match one measured line of each element, which no shift depends on: O 1s at 539.9 eV in H2O gas (as given by Ozaki et al., 2016); C 1s at 290.84 eV in CH4 gas (as given by Wang and Chong, 2025); Zn 2p3/2 at 1021.8 eV from the Fermi level in zinc (as given by the X-Ray Data Booklet), with HSE06 made to match r²SCAN on ZnMe2 gas instead. ", "known_errors": "Our lab check was on OH, water and small molecules on oxides, half of them on TiO₂. r²SCAN missed 14 measured shifts between two lines of one element in one sample by 0.30 eV on average, or 11% of their mean size (HSE06 by 0.31 eV and PBEsol by 0.29 eV), and by 1.1 at most, and had the right sign in 14 of the 14 of 0.2 eV or more. It missed 4 distances between lines of unlike elements by 0.34 eV on average, or 0.16% (HSE06 by 0.26 eV and PBEsol by 0.53 eV), and by 0.5 at most. That met our own marks. The scale of Zn is set in a metallic crystal, and carries over to other materials less well. On such scales r²SCAN's binding energies of gases were off from measurements by -0.1 to +0.1 eV for Sn, -1.2 to -0.3 eV for Ti, -1.1 to -0.3 eV for Cr, +0.3 to +0.4 eV for Fe and +0.2 to +0.9 eV for Co (at most 0.3%), and no other element was tested. A distance between such a line and another element's has that error too, and shifts between like compounds should be surer. On the molecules by which we chose the PAW files, r²SCAN's shifts differed on average from those of all-electron PySCF, whose whole core relaxes, by 0.03 eV for O (2%; 8 molecules; 0.05 eV in the final-state part alone), 0.05 eV for C (1%; 10 molecules; 0.03 eV in the final-state part alone) and 0.14 eV for Zn (6%; 3 molecules; 0.29 eV in the final-state part alone). In tests on a few insulators and semiconductors, a line moved by 0.03 eV on average and 0.16 at most with the holes twice as far apart, at the same coverage (21 holes, in PBEsol); by 0.03 eV on average and 0.10 at most with a thicker slab (9 holes, in PBEsol); by 0.01 eV on average and 0.08 at most with a finer k-mesh (15 holes, in PBEsol); by 0.03 eV on average and 0.13 at most with a cutoff of 600 eV and exact projectors (9 holes, in r²SCAN). Between our thin slabs of one compound, the distance of the substrate's own lines from each other varies by up to about 0.4 eV (0.7 in SrTiO₃). No shift of a surface species from a free molecule was checked against measurements, and such a one also has the error of the face's vacuum level. The lines are for this coverage, and include the field of the species in the other cells. In three PBEsol tests outside metals, a quarter of the coverage moved a line by 0.14 to 0.37 eV, or 14 to 27% of the species' change to the vacuum level. A line also depends on its structure: bonds 0.02 Å shorter moved one molecule's Hf 4f by 0.22 eV.", "substrate": {"about": "Its own lines are of a hole on one atom near the clean slab's middle, which is only 6 Å under its outermost atoms, moved by their initial-state shifts to the mean of that element's atoms there.", "binding_energy_eV": {"Zn 2p3/2": {"r²SCAN": 1025.69, "HSE06": 1025.85, "PBEsol": 1025.55}, "O 1s": {"r²SCAN": 534.95, "HSE06": 534.95, "PBEsol": 535.05}}, "electronic_permittivity_in_the_slab's_middle_in_r²SCAN": 4.2, "change_of_the_vacuum_level_from_the_clean_face's_in_r²SCAN_eV": -0.07}, "lines": [{"line": "O 1s", "atom": "O1", "which_is": "O in C2H3O2, bonded to C, and to Zn of the surface", "atoms_like_it_with_itself": 1, "bond_lengths_ang": {"C": [1.27], "surface Zn": [2.2]}, "height_over_the_clean_face's_outermost_heavy_atom_ang": 0.1, "binding_energy_eV": {"r²SCAN": 536.31, "HSE06": 536.31, "PBEsol": 536.32}, "shifts": [{"from": "the substrate's own line", "eV": {"r²SCAN": 1.36, "HSE06": 1.36, "PBEsol": 1.27}, "initial-state_part_in_r²SCAN_eV": 0.11, "final-state_part_in_r²SCAN_eV": 1.25}, {"from": "free AcOH's O bonded to C", "eV": {"r²SCAN": -1.87, "HSE06": -1.89, "PBEsol": -1.94}, "initial-state_part_in_r²SCAN_eV": 0.02, "final-state_part_in_r²SCAN_eV": -1.89}], "in_r²SCAN": {"bader_charge_without_and_with_the_hole_e": [-1.26, -0.75], "species'_gain_of_bader_electrons_with_the_hole": 0.19, "correction_for_the_hole's_images_already_included_eV": 2.86}}, {"line": "C 1s", "atom": "C2", "which_is": "C in C2H3O2, bonded to 2 O and C", "atoms_like_it_with_itself": 1, "bond_lengths_ang": {"O": [1.26, 1.27], "C": [1.51]}, "height_over_the_clean_face's_outermost_heavy_atom_ang": 0.9, "doubt": "Its energy was slow to settle, probably as electrons drifted into a level that the hole pulls down. So every functional's value may include some or all of that transfer, and a measured line may be split, or lie higher. ", "binding_energy_eV": {"r²SCAN": 293.22, "HSE06": 293.58, "PBEsol": 293.02}, "shifts": [{"from": "free AcOH's C bonded to 2 O and C", "eV": {"r²SCAN": -2.04, "HSE06": -1.9, "PBEsol": -2.14}, "initial-state_part_in_r²SCAN_eV": -0.15, "final-state_part_in_r²SCAN_eV": -1.89}], "in_r²SCAN": {"bader_charge_without_and_with_the_hole_e": [1.67, 0.45], "species'_gain_of_bader_electrons_with_the_hole": 0.27, "correction_for_the_hole's_images_already_included_eV": 2.89}}, {"line": "O 1s", "atom": "O3", "which_is": "O in C2H3O2, bonded to C", "atoms_like_it_with_itself": 1, "bond_lengths_ang": {"C": [1.26]}, "hydrogen_bonds": ["accepted from O, 1.61 Å from the H", "accepted from O, 1.71 Å from the H"], "height_over_the_clean_face's_outermost_heavy_atom_ang": 0.8, "binding_energy_eV": {"r²SCAN": 536.44, "HSE06": 536.46, "PBEsol": 536.45}, "shifts": [{"from": "the substrate's own line", "eV": {"r²SCAN": 1.49, "HSE06": 1.51, "PBEsol": 1.4}, "initial-state_part_in_r²SCAN_eV": 0.16, "final-state_part_in_r²SCAN_eV": 1.33}, {"from": "free AcOH's O bonded to C", "eV": {"r²SCAN": -1.74, "HSE06": -1.74, "PBEsol": -1.81}, "initial-state_part_in_r²SCAN_eV": 0.07, "final-state_part_in_r²SCAN_eV": -1.81}], "in_r²SCAN": {"bader_charge_without_and_with_the_hole_e": [-1.27, -0.73], "species'_gain_of_bader_electrons_with_the_hole": 0.2, "correction_for_the_hole's_images_already_included_eV": 2.89}}, {"line": "C 1s", "atom": "C4", "which_is": "C in C2H3O2, bonded to 3 H and C", "atoms_like_it_with_itself": 1, "bond_lengths_ang": {"H": [1.09, 1.09, 1.09], "C": [1.51]}, "height_over_the_clean_face's_outermost_heavy_atom_ang": 2.1, "binding_energy_eV": {"r²SCAN": 290.16, "HSE06": 290.26, "PBEsol": 290.07}, "shifts": [{"from": "free AcOH's C bonded to 3 H and C", "eV": {"r²SCAN": -1.41, "HSE06": -1.35, "PBEsol": -1.49}, "initial-state_part_in_r²SCAN_eV": -0.15, "final-state_part_in_r²SCAN_eV": -1.26}], "in_r²SCAN": {"bader_charge_without_and_with_the_hole_e": [0.0, -1.1], "species'_gain_of_bader_electrons_with_the_hole": 0.13, "correction_for_the_hole's_images_already_included_eV": 3.11}}, {"line": "Zn 2p3/2", "atom": "Zn5", "which_is": "surface Zn bonded to 4 O, and to O of the species", "atoms_like_it_with_itself": 1, "bond_lengths_ang": {"O": [1.99, 2.04, 2.06, 2.06], "species O": [2.2]}, "height_over_the_clean_face's_outermost_heavy_atom_ang": -1.4, "binding_energy_eV": {"r²SCAN": 1026.12, "HSE06": 1026.29, "PBEsol": 1025.94}, "shifts": [{"from": "the substrate's own line", "eV": {"r²SCAN": 0.43, "HSE06": 0.44, "PBEsol": 0.38}, "initial-state_part_in_r²SCAN_eV": -0.03, "final-state_part_in_r²SCAN_eV": 0.46}], "in_r²SCAN": {"bader_charge_without_and_with_the_hole_e": [1.35, 1.94], "correction_for_the_hole's_images_already_included_eV": 2.64}}, {"line": "O 1s", "atom": "O6", "which_is": "surface O bonded to H and 3 Zn", "atoms_like_it_with_itself": 1, "bond_lengths_ang": {"H": [1.01], "Zn": [1.97, 2.0, 2.06]}, "hydrogen_bonds": ["donated to O, 1.61 Å from the H"], "height_over_the_clean_face's_outermost_heavy_atom_ang": -1.7, "binding_energy_eV": {"r²SCAN": 536.42, "HSE06": 536.46, "PBEsol": 536.38}, "shifts": [{"from": "the substrate's own line", "eV": {"r²SCAN": 1.47, "HSE06": 1.51, "PBEsol": 1.33}, "initial-state_part_in_r²SCAN_eV": 0.69, "final-state_part_in_r²SCAN_eV": 0.78}], "in_r²SCAN": {"bader_charge_without_and_with_the_hole_e": [-1.34, -0.86], "correction_for_the_hole's_images_already_included_eV": 2.63}}], "agreement_of_the_functionals": {"shifts_whose_sign_they_agree_on": 8, "shifts_whose_sign_they_disagree_on": 0, "their_mean_span": "0.12 eV, or 8% of the shifts' mean size"}, "clean_face's_top_atoms'_binding_energies_in_r²SCAN_eV": ["O bonded to H and Zn, 0.0 Å deep: 536.17", "Zn bonded to 4 O, 1.6 Å deep: 1026.02", "O bonded to 2 H and Zn, 0.0 Å deep: 537.30", "O bonded to H and 3 Zn, 1.6 Å deep: 536.60", "O bonded to 3 Zn, 1.6 Å deep: 534.72", "O bonded to 4 Zn, 2.6 Å deep: 534.95", "Zn bonded to 4 O, 2.6 Å deep: 1025.92"], "structure": {"about": "In Å, with z along the outward normal. The atoms with lines are numbered, and the rest of the species and the slab's nearest atoms follow.", "cell_ang": [[12.903, 0.0, 0.0], [0.0, 10.392, 0.0], [0.0, 0.0, 27.0]], "atoms": ["O1 0.00 0.00 0.00", "C2 -0.09 0.98 0.80", "O3 -0.93 1.91 0.66", "C4 0.87 1.02 1.96", "Zn5 -1.48 -0.57 -1.52", "O6 -1.60 1.46 -1.81", "H 1.89 0.96 1.59", "H 0.70 0.14 2.59", "H 0.73 1.92 2.56", "H -1.48 1.73 -0.84", "H -1.56 3.49 0.50", "Zn -3.19 2.17 -2.73", "O 0.08 -1.10 -2.64", "Zn 0.06 2.13 -2.70", "O -2.06 -1.83 -0.03", "O -3.13 -1.04 -2.66", "H 1.57 -1.63 0.59", "Zn 1.66 -0.55 -1.56", "H -1.87 -2.70 -0.49", "H -3.05 -1.80 0.10", "O -2.04 4.25 0.13", "H 1.43 3.72 0.63", "H 1.76 2.05 -0.97", "O 2.17 -1.79 -0.14", "O 1.71 1.48 -1.78", "H -3.02 3.99 0.16", "Zn 0.02 -3.06 -2.67", "O 2.00 3.56 -0.13", "O -1.56 -3.70 -1.79", "O -3.17 1.51 -4.54", "Zn -3.09 -3.01 -2.72", "O 0.06 1.50 -4.53", "O -4.79 1.47 -1.74"]}, "run_times": ["the ground state of a slab in VASP, in PBEsol and then r²SCAN and then HSE06, with its answer to a field (184 atoms): 4,533 s on 16 vCPUs (Intel Xeon).", "a core hole of a slab in VASP, in PBEsol and then r²SCAN and then HSE06, 6 runs (184 atoms): 2,091 to 3,384 s each on 16 vCPUs (AMD EPYC, Intel Xeon)."]}